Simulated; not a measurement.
{"reaction": "[SiO(OH)₃]⁻ + C₆H₅NO₂ ⇌ [Si(C₆H₄NO₂)(OH)₄]⁻", "what": "Exchange of hydroxide, oxide or water for C₆H₅NO₂, to give Si(IV) with 1 × picolinate, at a net charge of −1", "ligand": {"name": "picolinate", "as_a_neutral_molecule": "C₆H₅NO₂", "SMILES_without_its_movable_protons,_and_with_its_donors_numbered": "[n:1]1ccccc1C([O-:2])=[O:3]"}, "about": "An equilibrium in water at 25 °C and infinite dilution, of the sort that decides what wet etches, cleans and polishes dissolve and keep in solution. A complex here has one central atom, and is given in its lowest form found, with whatever number of bound waters that has. Ions and ligands are crossed to fill series, so many of these species would really precipitate, polymerise or react further, or form too slowly to be seen, and none of that is considered.", "series": ["Exchange of hydroxide, oxide or water for C₆H₅NO₂, to give M(IV) with 1 × picolinate, at a net charge of −1", "Exchange of hydroxide, oxide or water for L, with a charge of 0, to give Si(IV) with 1 × L, at a net charge of −1", "Exchange of hydroxide, oxide or water for C₆H₅NO₂, to give Si(IV) with n × picolinate, at a net charge of −1", "Exchange of hydroxide, oxide or water for C₆H₅NO₂, to give Si(IV) with 1 × picolinate, at a net charge of q"], "method": {"solvent": "There are two models of the water, both inside a continuum. The fuller one gives each solute 12 explicit outer waters, beyond any that are bound to its centre. The other has no outer waters. The continuum has no hydrogen bonds, and hydrates small or highly charged ions too weakly, so without outer waters a reaction that neutralises charge is often too favourable by many powers of ten.", "structures": "The learned potential OrbMol-v2, with a cheap continuum and corrections from DFT, searched the number of bound waters, the donors, the protons' places, the shape and the conformation. The lowest forms were then relaxed in B3LYP-D4 by PySCF, in C-PCM water with SMD's radii, with def2-SVP on H to F, def2-TZVP on heavier atoms (less the main groups' f functions), and diffuse functions on N, chalcogens and halogens. They were ranked by their free energy in ωB97M-V, the main method, less 8 kJ/mol for each bound water, which is our estimate of its gain from outer waters. The lowest was given outer waters, as were any close second and any likely form with one or two more bound waters, which may last only among outer ones. The lowest of those was then taken, by that method and the potential's vibrations, or by DFT's own where those were in doubt. It's used in every method. The model with no outer waters uses the form from which that cluster was begun, which needn't be its own lowest. Except under its clusters, a species is described below as it is with no outer waters.", "outer_waters": "The learned potential searched about 250 arrangements of the outer waters on that form, and B3LYP-D4 relaxed the whole of the likeliest cluster in which the solute keeps its protons and ligands. Its vibrations are from one-sided differences of DFT's forces, less the potential's estimate of their anharmonic error. A solute X has the chemical potential of X(H₂O)₁₂, less that of (H₂O)₁₂ at a twelfth of the liquid's concentration. One minimum so stands for the liquid's many arrangements. Bound waters may come off as it relaxes, which leaves more than 12 outer ones, and those further ones are subtracted at water's own chemical potential. The solute's conformation isn't searched again among the waters, so it may keep an inner hydrogen bond that they would really open. A free ligand, or an ion with only water's ligands, usually has the mean of two or three independent searches. Any CCSD(T) value with outer waters is ωB97M-V's, plus what CCSD(T) changes in the reaction without them, in which each proton is for this counted as H₃O⁺ less H₂O. There is none if a species has another form among the waters.", "free_energies": "All methods share the terms for nuclear motion: a rigid rotor with B3LYP-D4's unscaled harmonic vibrations, from differences of its forces, with Grimme's free-rotor entropy for modes under about 100 cm⁻¹. Small imaginary wavenumbers, which waters' nearly free turns often give, count as real. The terms include the spin's multiplicity and the symmetry number, which for a complex and its clusters is that of its donors on the nearest ideal polyhedron, halved if it's chiral and its ligand isn't. A linear complex has the whole molecule's, if that is larger. Other forms, conformers and orbital degeneracy aren't counted. Solutes are at 1 mol/L, and water is the pure liquid.", "energies": "Final energies are single points by PySCF, in the def2-TZVPD basis with density fitting, in SMD's continuum of water at 25 °C, with SMD18's radii for Br and I and at least 2 Å for each metal. Elements past Kr have def2's scalar-relativistic core potentials, and there is no other relativity, no spin–orbit coupling and no counterpoise correction. The second continuum is C-PCM, with 1.2 times the van der Waals radii (1.32 Å for H, and at least 2.4 Å for metals) and no surface tensions. The values in a vacuum are on the same structures. There most ions with two or more negative charges don't bind their last electrons, which only the basis holds in. CCSD(T) is a composite estimate of its basis limit in a vacuum, with ωB97M-V's solvation energy added: Hartree–Fock in quadruple zeta, MP2's correlation extrapolated from triple and quadruple zeta (both by PySCF), and Psi4's DLPNO-CCSD(T) less its local MP2 in triple zeta, with its normal cut-offs, but for a tight one on pairs and looser ones on triples. The bases are jun-cc-pV(n+d)Z for H, B to F and Al to Cl, cc-pwCVnZ for the d block, and aug-cc-pwCVnZ less its highest diffuse shell for the heavier p block, with core potentials from Cu on. The d block's outer cores and the heavier p block's d shells are correlated, and other cores are frozen. On 14 small reactions of ours, the local approximation was 0.014 eV (0.6% of their mean size) from canonical CCSD(T) on average, and at most 0.04 eV (3%), and bound every complex a little too weakly.", "water": "With outer waters, a water molecule's chemical potential is the step from (H₂O)₁₂ to (H₂O)₁₃, by the means of about 16 searches of each. Without them, it's that of one molecule in the continuum, at 55.34 mol/L.", "properties": "Charges, spins and Wiberg's bond orders are of ωB97M-V's orbitals in SMD, in intrinsic atomic orbitals that are built on the free atoms' Hartree–Fock orbitals. The frontier levels are that calculation's too, where the lowest empty one is often a diffuse state, and the dipole is about the centre of mass.", "tests": "Of 464 species that were searched again with twice the starts, 13 came out over 14 kJ/mol lower with outer waters, which is 2.5 powers of ten in a constant, and 13 as much higher. The largest fall was 25 kJ/mol. Of 925 searches of outer waters on ions that had several, 1 ended over 25 kJ/mol above their middle one, or the lower of two. Such a stray is left out, but wouldn't be noticed in a complex with a ligand, which nearly always has only one. In 189 reactions with no outer waters, ωB97M-V/def2-QZVPPD was 2.9 kJ/mol from the main method on average (4.2% of their free energies' mean size). In 189 reactions with no outer waters, ωB97M-V by Psi4 was 0.9 kJ/mol from the main method on average (1.3% of their free energies' mean size).", "runs": "The runs below include those on rival forms, whose warnings needn't apply to the forms that are used."}, "results": [{"model": "with 12 outer waters", "equation": "[SiO(OH)₃]⁻ + C₆H₅NO₂ ⇌ [Si(C₆H₄NO₂)(OH)₄]⁻", "known_error": "We found too few measured constants of this sort to check it. As a rough guide, this is the check of our binding constants. Against 553 binding constants that were measured, or follow from measured constants, ωB97M-V's values with 12 outer waters were 2.5 powers of ten off on average (50% of their mean size), with a mean error of +1.8.", "scatter": "Independent searches of one solute's outer waters scatter by about 6 kJ/mol, which here is a standard deviation of about 1.4 in the value.", "log₁₀ K of exchange": {"ωB97M-V": -1.1, "PBE0-D3(BJ)": -4.0, "r²SCAN-D4": -3.8, "CCSD(T)": -1.5}, "agreement": "The 4 methods agree in sign, and span 2.9, or 264% of ωB97M-V's value. They share the structures and the model of the water, whose errors aren't in that spread."}, {"model": "with no outer waters", "equation": "[SiO(OH)₃]⁻ + C₆H₅NO₂ ⇌ [Si(C₆H₄NO₂)(OH)₄]⁻", "known_error": "We found too few measured constants of this sort to check it. As a rough guide, this is the check of our binding constants. Against 553 binding constants that were measured, or follow from measured constants, ωB97M-V's values with no outer waters were 9.3 powers of ten off on average (185% of their mean size), with a mean error of +9.3.", "log₁₀ K of exchange": {"ωB97M-V": -1.8, "PBE0-D3(BJ)": -3.0, "r²SCAN-D4": -2.4, "LC-ωPBE-D3(BJ)": -2.1, "CCSD(T)": -2.3}, "agreement": "The 5 methods agree in sign, and span 1.2, or 67% of ωB97M-V's value. They share the structures and the model of the water, whose errors aren't in that spread.", "in_another_continuum": {"ωB97M-V in C-PCM": 1.7}}], "free_energy's_parts_kJ_per_mol": {"ωB97M-V energy in a vacuum": -196.9, "ωB97M-V SMD solvation": 153.1, "B3LYP-D4 nuclear motion, with spin and symmetry": 54.3, "total with no outer waters": 10.5, "ωB97M-V change to the model with outer waters": -4.2, "total with 12 outer waters": 6.3}, "species": [{"species": "[SiO(OH)₃]⁻", "spin": "singlet", "coordination_number": 4, "shape": "tetrahedral", "bonds_to_the_centre": [{"donor": "O", "B3LYP-D4_lengths_Å": [1.571], "ωB97M-V_bond_orders": [1.11]}, {"donor": "OH", "B3LYP-D4_lengths_Å": [1.67, 1.67, 1.68], "ωB97M-V_bond_orders": [0.67, 0.67, 0.66]}], "ωB97M-V_charges_e": {"Si": 1.86, "OH, on average": -0.54, "O": -1.24}, "most_positive_proton": {"on": "O", "ωB97M-V_charge_e": 0.41, "B3LYP-D4_bond_length_Å": 0.968}, "ωB97M-V_levels_eV": {"highest filled": -9.656, "lowest empty": 0.748}, "ωB97M-V_dipole_D": 3.57, "ωB97M-V_SMD_solvation_energy_kJ_per_mol": -329.1, "CCSD_T1_diagnostic": 0.0133, "B3LYP-D4_zero_point_energy_kJ_per_mol": 117.5, "symmetry_number": 3, "searched": {"relaxations by the learned potential": 264, "constitutions ranked by DFT": 7, "forms that DFT began to relax": 6}, "other_forms": [{"form": "[Si(OH)₅]⁻", "spin": "singlet", "shape": "trigonal bipyramidal", "donors": {"OH": 5}, "free_energy_above_it_with_no_outer_waters_kJ_per_mol": {"ωB97M-V": 16.2, "PBE0-D3(BJ)": 18.6, "r²SCAN-D4": 14.7, "LC-ωPBE-D3(BJ)": 17.8}}], "forms_compared_with_outer_waters": {"about": "Each is from its own search, and as DFT left it. Their free energies are by ωB97M-V and the learned potential's vibrations, and are unsure by about 10 kJ/mol. ", "forms": [{"form": "[SiO(OH)₃]⁻", "spin": "singlet", "shape": "tetrahedral", "donors": {"OH": 3, "O": 1}, "free_energy_kJ_per_mol": 0}, {"form": "[Si(OH)₅]⁻", "spin": "singlet", "shape": "trigonal bipyramidal", "donors": {"OH": 5}, "free_energy_kJ_per_mol": 39}]}, "its_clusters_with_outer_waters": [{"hydrogen_bonds_given_to_the_outer_waters": 3, "hydrogen_bonds_taken_from_them": 6, "ωB97M-V_charge_on_them_e": -0.25, "B3LYP-D4_bonds_to_the_centre_Å": {"O": [1.594], "OH": [1.651, 1.658, 1.659]}, "ωB97M-V_chemical_potential_less_that_with_no_outer_waters_kJ_per_mol": -25.1}, {"hydrogen_bonds_given_to_the_outer_waters": 3, "hydrogen_bonds_taken_from_them": 6, "ωB97M-V_charge_on_them_e": -0.25, "B3LYP-D4_bonds_to_the_centre_Å": {"O": [1.597], "OH": [1.651, 1.655, 1.659]}, "ωB97M-V_chemical_potential_less_that_with_no_outer_waters_kJ_per_mol": -25.3}]}, {"species": "C₆H₅NO₂", "spin": "singlet", "the_ligands'_movable_protons_are_on": {"ring N": 1}, "most_positive_proton": {"on": "N", "ωB97M-V_charge_e": 0.381, "B3LYP-D4_bond_length_Å": 1.028}, "ωB97M-V_most_negative_donor's_charge_e": -0.73, "ωB97M-V_levels_eV": {"highest filled": -10.221, "lowest empty": -0.222}, "ωB97M-V_dipole_D": 16.2, "ωB97M-V_SMD_solvation_energy_kJ_per_mol": -129.1, "CCSD_T1_diagnostic": 0.0158, "B3LYP-D4_zero_point_energy_kJ_per_mol": 273.9, "symmetry_number": 1, "searched": {"relaxations by the learned potential": 352, "constitutions ranked by DFT": 4, "forms that DFT began to relax": 4}, "its_clusters_with_outer_waters": [{"hydrogen_bonds_given_to_the_outer_waters": 1, "hydrogen_bonds_taken_from_them": 3, "ωB97M-V_charge_on_them_e": -0.12, "ωB97M-V_chemical_potential_less_that_with_no_outer_waters_kJ_per_mol": 2.3}, {"hydrogen_bonds_given_to_the_outer_waters": 1, "hydrogen_bonds_taken_from_them": 4, "ωB97M-V_charge_on_them_e": -0.17, "ωB97M-V_chemical_potential_less_that_with_no_outer_waters_kJ_per_mol": 5.0}, {"hydrogen_bonds_given_to_the_outer_waters": 1, "hydrogen_bonds_taken_from_them": 3, "ωB97M-V_charge_on_them_e": -0.11, "ωB97M-V_chemical_potential_less_that_with_no_outer_waters_kJ_per_mol": -0.5}]}, {"species": "[Si(C₆H₄NO₂)(OH)₄]⁻", "spin": "singlet", "coordination_number": 6, "shape": "octahedral", "opposite_each_other": ["OH and OH", "OH and carboxyl O of C₆H₄NO₂", "OH and ring N of C₆H₄NO₂"], "bonds_to_the_centre": [{"donor": "carboxyl O of C₆H₄NO₂", "B3LYP-D4_lengths_Å": [1.913], "ωB97M-V_bond_orders": [0.39]}, {"donor": "ring N of C₆H₄NO₂", "B3LYP-D4_lengths_Å": [2.083], "ωB97M-V_bond_orders": [0.32]}, {"donor": "OH", "B3LYP-D4_lengths_Å": [1.73, 1.735, 1.747, 1.751], "ωB97M-V_bond_orders": [0.6, 0.6, 0.59, 0.59]}], "ωB97M-V_charges_e": {"Si": 1.81, "C₆H₄NO₂": -0.49, "OH, on average": -0.58}, "most_positive_proton": {"on": "O", "ωB97M-V_charge_e": 0.386, "B3LYP-D4_bond_length_Å": 0.966}, "ωB97M-V_levels_eV": {"highest filled": -9.97, "lowest empty": 0.292}, "ωB97M-V_dipole_D": 14.36, "ωB97M-V_SMD_solvation_energy_kJ_per_mol": -305.2, "CCSD_T1_diagnostic": 0.014, "B3LYP-D4_zero_point_energy_kJ_per_mol": 396.0, "symmetry_number": 1, "searched": {"relaxations by the learned potential": 220, "constitutions ranked by DFT": 17, "forms that DFT began to relax": 9}, "other_forms": [{"form": "[SiO(C₆H₄NO₂)(OH)₂]⁻", "spin": "singlet", "shape": "tetrahedral", "donors": {"carboxyl O of C₆H₄NO₂": 1, "O": 1, "OH": 2}, "free_energy_above_it_with_no_outer_waters_kJ_per_mol": {"ωB97M-V": 4.5, "PBE0-D3(BJ)": 2.7, "r²SCAN-D4": 6.4, "LC-ωPBE-D3(BJ)": 9.3}}], "B3LYP-D4_harmonic_wavenumbers_cm⁻¹": "67 73 123 143 166 199 205 243 258 262 292 324 332 345 371 382 400 405 438 471 494 554 572 653 664 675 704 711 728 785 850 874 888 911 920 936 942 1013 1047 1049 1062 1108 1149 1206 1285 1344 1404 1474 1504 1634 1660 1686 3206 3221 3230 3237 3826 3830 3833 3835", "B3LYP-D4_atoms_Å": "Si 0.000 0.000 0.000; N -1.564 1.375 0.075; C -1.647 2.529 -0.591; C -2.755 3.368 -0.457; C -3.796 2.990 0.392; C -3.699 1.780 1.084; C -2.561 1.003 0.892; C -2.317 -0.323 1.553; O -1.202 -0.866 1.210; O -3.131 -0.819 2.339; H -0.806 2.777 -1.238; H -2.792 4.305 -1.016; H -4.673 3.628 0.514; H -4.485 1.437 1.758; O -0.867 -0.714 -1.339; O 0.634 0.812 1.415; O 0.884 1.052 -1.051; O 1.073 -1.359 0.115; H 1.212 1.543 1.158; H 0.785 0.797 -1.978; H -1.194 -1.600 -1.135; H 1.678 -1.255 0.861", "its_clusters_with_outer_waters": [{"hydrogen_bonds_given_to_the_outer_waters": 3, "hydrogen_bonds_taken_from_them": 7, "ωB97M-V_charge_on_them_e": -0.41, "B3LYP-D4_bonds_to_the_centre_Å": {"carboxyl O of C₆H₄NO₂": [1.883], "ring N of C₆H₄NO₂": [2.045], "OH": [1.734, 1.744, 1.748, 1.75]}, "ωB97M-V_chemical_potential_less_that_with_no_outer_waters_kJ_per_mol": -27.1}], "the_first_cluster's_B3LYP-D4_atoms_Å": "Si 0.000 0.000 0.000; N -1.376 1.380 -0.619; C -1.192 2.355 -1.513; C -2.228 3.226 -1.857; C -3.476 3.072 -1.252; C -3.656 2.050 -0.316; C -2.573 1.228 -0.030; C -2.601 0.085 0.938; O -1.471 -0.518 1.054; O -3.633 -0.234 1.542; H -0.199 2.425 -1.956; H -2.048 4.011 -2.592; H -4.302 3.740 -1.506; H -4.610 1.887 0.185; O -0.613 -1.017 -1.285; O 0.377 1.121 1.287; O 1.208 0.713 -1.020; O 0.945 -1.300 0.677; H 1.024 1.794 1.044; H 1.353 0.230 -1.847; H -1.091 -1.824 -0.988; H 1.554 -1.019 1.396; O 3.608 1.011 0.205; H 4.294 0.642 -0.370; H 2.756 0.891 -0.294; O -1.611 -3.629 3.222; H -0.892 -3.735 2.545; H -1.565 -4.411 3.791; O -1.847 -1.204 4.512; H -1.712 -1.389 5.453; H -1.711 -2.073 4.062; O -0.351 1.050 3.859; H -0.858 0.224 4.025; H -0.140 1.053 2.887; O 0.169 -3.751 1.201; H 0.948 -4.326 1.183; H 0.496 -2.820 1.010; O -1.934 -3.395 -0.581; H -1.179 -3.698 -0.031; H -2.648 -3.247 0.080; O 1.305 -1.566 -3.131; H 1.982 -1.908 -2.508; H 0.520 -1.448 -2.541; O -3.760 -3.038 1.544; H -3.081 -3.318 2.197; H -3.775 -2.060 1.625; O -2.348 -0.399 -3.298; H -1.707 -0.541 -2.556; H -2.426 0.562 -3.380; O 3.033 -0.636 2.391; H 3.329 0.000 1.700; H 2.794 -0.093 3.178; O 2.230 0.809 4.636; H 2.288 0.257 5.430; H 1.257 0.880 4.437; O 2.891 -2.350 -0.920; H 2.180 -1.957 -0.349; H 3.642 -1.747 -0.817"}], "run_times": ["a search by a learned potential (OrbMol-v2, with a cheap continuum), with single points by B3LYP-D4 in C-PCM water in PySCF, 3 runs (3 to 14 atoms): 18 to 163 s each on 8 vCPUs (AMD EPYC).", "relaxation of the likeliest forms by B3LYP-D4 in C-PCM water, in PySCF, 4 runs (3 to 14 atoms): 17 to 200 s each on 4 vCPUs (AMD EPYC).", "a search by a learned potential (OrbMol-v2, with a cheap continuum), with single points and forces by B3LYP-D4 in C-PCM water in PySCF, 2 runs (14 atoms): 115 to 185 s each on 8 vCPUs (AMD EPYC).", "vibrations by B3LYP-D4 in C-PCM water, in PySCF, 4 runs (3 to 14 atoms): 5 to 304 s each on 4 vCPUs (AMD EPYC, Intel Xeon).", "def2-TZVPD single points in PySCF, in four functionals in SMD water, and in ωB97M-V also in C-PCM and a vacuum, 7 runs (3 to 22 atoms): 11 to 1,357 s each on 4 vCPUs (AMD EPYC, Intel Xeon).", "a search for forms with more bound waters by a learned potential (OrbMol-v2, with a cheap continuum), with single points by B3LYP-D4 in C-PCM water in PySCF (14 atoms): 29 s on 8 vCPUs (AMD EPYC).", "a search of outer waters by a learned potential (OrbMol-v2, with a cheap continuum), 8 runs (44 to 58 atoms): 617 to 1,425 s each on 32 vCPUs (AMD EPYC, Intel Xeon).", "relaxation with outer waters by B3LYP-D4 in C-PCM water, in PySCF, 8 runs (44 to 58 atoms): 468 to 1,736 s each on 16 vCPUs (AMD EPYC, Intel Xeon).", "def2-TZVPD single points in PySCF, in three functionals in SMD water, 7 runs (44 to 50 atoms): 587 to 937 s each on 16 vCPUs (AMD EPYC, Intel Xeon).", "vibrations with outer waters by B3LYP-D4 in C-PCM water, in PySCF, 11 runs (44 to 58 atoms): 1,155 to 2,306 s each on 32 vCPUs (AMD EPYC, Intel Xeon).", "a search by a learned potential (OrbMol-v2, with a cheap continuum), with single points and forces by B3LYP-D4 in C-PCM water in PySCF (25 atoms): 540 s on 16 vCPUs (AMD EPYC).", "relaxation of the likeliest forms by B3LYP-D4 in C-PCM water, in PySCF (22 atoms): 642 s on 8 vCPUs (AMD EPYC).", "vibrations by B3LYP-D4 in C-PCM water, in PySCF, 2 runs (19 to 22 atoms): 400 to 544 s each on 16 vCPUs (AMD EPYC, Intel Xeon).", "def2-TZVPD single points in PySCF, in three functionals in SMD water (58 atoms): 1,252 s on 32 vCPUs (Intel Xeon)."]}